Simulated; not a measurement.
{"formula": "SrEuNiO2Br2", "space_group": "I4mm", "property": "Mössbauer parameters", "of": {"nucleus": "151Eu"}, "method": {"name": "r²SCAN", "program": "dft", "known_error": "In our tests its isomer shifts missed 26 measured ones by 1.3 mm/s on average, of a range of 14."}, "notes": ["The parameters are for atoms at rest. Velocities are for the γ ray of 21.54 keV. They are calculated without the U, on the structure and in the magnetic order that r²SCAN+U gave. The coupling is eQVzz, for the ground level's tabulated quadrupole moment Q of +903 mb (Stone, IAEA, INDC(NDS)-0833, 2021).", "The isomer shift is against EuF₃, from the density at the nucleus by a straight line that is fitted to the measured shifts of 26 sites. It spreads the shifts of Eu(II) about half as widely again as they are measured. For Eu(III) it has held only in oxides and a fluoride. Beside Cl and Br, r²SCAN left that ion partly divalent, and its shift 4 mm/s too low. We haven't compared this nucleus's calculated couplings with measured ones.", "Spin–orbit coupling is left out, which can move the gradients at and beside Eu. In our tests it moved some heavy elements' by next to nothing, and Bi's in Bi₂Se₃ by over half.", "The gradients are those of the magnetic state, whose order, uneven filling of the orbitals or slight distortion can give a site a gradient or an asymmetry that the structure's symmetry forbids.", "The remaining notes are on the crystal's structure and ground state.", "r²SCAN can make the volume of a compound of divalent Eu 5% too small.", "Going by its formulas, the lowest mixture of competing phases holds more trivalent Eu than the crystal does. r²SCAN binds that ion too weakly, and so puts the crystal too low against that mixture, by up to about 40 meV per atom.", "r²SCAN puts europium's filled 4f states too high, so the real gap may be much wider than r²SCAN's.", "r²SCAN+U can choose the wrong magnetic order, or give one to a crystal that really has none."], "caution": "The crystal's structure or ground state is in some doubt; see the notes after the results.", "structure": {"cell": {"a": 4.059, "c": 16.7}, "sites": [["Sr", "2a", 0, 0, 0], ["Eu", "2a", 0, 0, 0.1907], ["Ni", "2a", 0, 0, 0.597], ["O", "4b", 0, 0.5, 0.098], ["Br", "2a", 0, 0, 0.4222], ["Br", "2a", 0, 0, 0.7702]], "relaxed_in": "r²SCAN+U (U = 2.4 eV on Ni)", "starting_structure": "a calculated one from the Open Quantum Materials Database"}, "values": {"sites": {"Eu": {"isomer_shift_mm_per_s": -10.6, "quadrupole_coupling_mm_per_s": 9.28, "Vzz_1e21_V_per_m2": 7.39, "asymmetry": 0.29, "Vzz_axis": "along c"}}}, "ground_state": {"method": "r²SCAN+U", "program": "dft", "energy_above_hull_meV_per_atom": 133, "magnetic_order": "antiferromagnetic"}, "notes_on_the_results": {"notes": ["No hyperfine field is given, since in our tests at Eu and Gd its contact part was 3 to 8 times the whole measured field.", "The remaining notes are on the crystal's structure and ground state.", "The lowest calculated mixture of competing phases rests on the fitted energy of Ni, with which that metal's compounds are usually off by 0.1 eV for each of its atoms, and seldom by over 0.3. Alloys and other metal-rich compounds of Ni are left out in r²SCAN+U, and one of them might lower the mixture.", "The electrons with a U may settle in several states, and this is the lowest that a search found in this cell."]}, "run_times": {"this_property": ["r²SCAN single point (14 atoms, 36 k-points, spin-polarised): 1.9 min on 4 vCPUs (Intel Xeon).", "r²SCAN single point (14 atoms, 324 k-points, spin-polarised): 3.6 min on 16 vCPUs (Intel Xeon).", "r²SCAN single point with electric field gradients, 2 runs (14 atoms, spin-polarised): 3.4 min (324 k-points) and 6.6 min (672 k-points) on 16 vCPUs (Intel Xeon).", "Together these used 3.7 vCPU-hours."]}}